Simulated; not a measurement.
{"formula": "HfZr2Ru3", "space_group": "P4/mmm", "property": "electric field gradients and quadrupole couplings", "method": {"name": "r²SCAN", "program": "dft", "known_error": "In our tests on 74 crystals, 83 quadrupole couplings of various elements lay typically 10% from the measured ones, and within 25% four times in five, though small ones can be far off."}, "notes": ["Spin–orbit coupling is left out, which can move the gradients at and beside Hf. In our tests it moved some heavy elements' by next to nothing, and Bi's in Bi₂Se₃ by over half."], "caution": "Some of these results are doubtful; see the notes after them.", "structure": {"cell": {"a": 3.25, "c": 9.747}, "sites": [["Hf", "1a", 0, 0, 0], ["Zr", "2g", 0, 0, 0.3327], ["Ru", "1d", 0.5, 0.5, 0.5], ["Ru", "2h", 0.5, 0.5, 0.1646]], "relaxed_in": "r²SCAN", "starting_structure": "a calculated one from the Alexandria database"}, "values": {"sites": null}, "ground_state": {"method": "r²SCAN", "program": "dft", "energy_above_hull_meV_per_atom": 1, "magnetic_order": "none"}, "notes_on_the_results": {"notes": ["The gradients are for atoms at rest. Vzz is the tensor's principal value of largest size, in 10²¹ V/m², and η its asymmetry. C_Q is the size of eQVzz/h, for ¹⁷⁷Hf, which has spin 7/2 and Q = +3370 mb (Stone, IAEA, INDC(NDS)-0833, 2021). A site's number counts its element's sites in the structure's order. None is given as a value, since a gradient at Hf didn't settle.", "The gradient at Hf didn't settle, since its Vzz of about −0.31 changes by 0.18 on a coarser mesh of k-points.", "Vzz at other sites: Zr +0.01, Ru1 +0.19, Ru2 −0.15. Vzz at Zr and Ru is unsure, since it changes much with the k-points.", "At another element's site that isn't called unsure, a coarser mesh of k-points may change the gradient by up to a quarter, or by 0.04 × 10²¹ V/m² where it is small."]}, "run_times": {"this_property": ["r²SCAN single point with electric field gradients (6 atoms, 3,888 k-points): 16 s on 16 vCPUs (AMD EPYC).", "r²SCAN single point with electric field gradients (6 atoms, 1,800 k-points): 21 s on 4 vCPUs (AMD EPYC).", "Together these used 5.7 vCPU-minutes."]}}